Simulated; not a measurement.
{"formula": "CuMg2AlSe4", "space_group": "I-42m", "property": "point defect", "of": {"defect": "Sc on Mg's site"}, "method": {"name": "DD-RSH-CAM supercell at one k-point, with the atoms held where r²SCAN left them after a search in PBEsol, and corrected for its size", "program": "VASP 6.6.1, with our DFT code for the band gap and the permittivities, and pydefect 0.10.1 for the correction", "known_error": "Seventeen donors' levels were 0.19 eV from measured ones on average, but the six deeper than 0.1 eV were 0.4 off and the worst 1.7."}, "notes": ["Charges from +1 to −3 were calculated, in a supercell of 48 atoms whose images lie 10.8 Å apart. There, at one mean-value k-point, away from Γ, VASP relaxed 21 defect structures with PBEsol, and then, with r²SCAN, the best at each charge that the defect held. A relaxation stops, often at its first step in the second functional, once it is predicted to gain under 4 meV more in the first or 8 meV in the second, and that gain is counted. One that runs out of steps may have up to 50 meV left. The size correction (after Kumagai and Oba) uses a static permittivity of 7.5 to 7.7 by axis.", "VASP then ran DD-RSH-CAM on six of the defect's structures and on the perfect cell, with the atoms held. Those are the states that were stable in r²SCAN or might become so, with any other spin that lay lowest in PBEsol but that neither of the two could hold, and the hybrid hasn't tested any other charge. The valence-band top is the perfect cell's highest level, moved by r²SCAN's step from its k-point to the true top, and the gap of 3.7 eV is DD-RSH-CAM's by our DFT code. DD-RSH-CAM's share of exact exchange falls from 100% at short range to 18% at long range, which is the inverse of the crystal's electronic permittivity, and is half way between at 0.4 Å. In our tests DD-RSH-CAM gives Cu₂O its measured gap, but makes those of CuCl, CuBr and CuI 0.5 to 0.8 eV too wide.", "Where Sc has a partly filled d or f shell, its levels are less sure, since its structures and spins come from semilocal functionals, and a hybrid too can misplace such a shell.", "Only the nearest neighbours are listed, so longer bonds may be left out.", "The remaining notes are on the crystal's structure and ground state.", "r²SCAN puts Cu's and Ag's filled d levels too high, so such a compound's gap is typically 0.6 to 1.1 eV too narrow, and can close."], "caution": "Some of these results are doubtful; see the notes after them.", "structure": {"cell": {"a": 5.767, "c": 11.493}, "sites": [["Cu", "2a", 0, 0, 0], ["Mg", "4d", 0, 0.5, 0.25], ["Al", "2b", 0, 0, 0.5], ["Se", "8i", 0.2457, 0.2457, 0.3844]], "relaxed_in": "r²SCAN", "starting_structure": "a calculated one from the Alexandria database"}, "values": {"host_band_gap_eV": 3.69, "stable_charges": [1, 0, -1], "further_charges_may_be_stable": true, "transition_levels": [{"charges": "+1/0", "above_valence_band_eV": 2.95, "below_conduction_band_eV": 0.74}, {"charges": "0/-1", "above_valence_band_eV": 3.62, "below_conduction_band_eV": 0.07}]}, "ground_state": {"method": "r²SCAN", "program": "our DFT code", "energy_above_hull_meV_per_atom": 18, "magnetic_order": "none"}, "notes_on_the_results": {"notes": ["As the Fermi level rises through the gap, the defect's charge goes from +1 to 0, then −1. (+1/0) lies 2.95 eV above the valence-band top and 0.74 eV below the conduction-band bottom. (0/−1) lies 3.62 eV above the valence-band top and 0.07 eV below the conduction-band bottom.", "Counting from the valence-band top, the study from r²SCAN's energies, in HSE06's gap of 2.7 eV, has (+1/0) at 1.94 eV. That puts (+1/0) 0.78 eV below HSE06's conduction-band bottom. That study's energy at a charge of 0 isn't plain r²SCAN's, whose self-interaction tends to spread a carrier. The trapped electron's energy is taken from its orbital, as calculated in the same structure without that carrier.", "At a charge of +1, it has 4 Se at 2.60 Å, where Mg had 4 Se at 2.56 Å. At a charge of 0, with one unpaired electron and 91% of the atoms' spin on one Sc, it has 4 Se at 2.63 Å, where Mg had 4 Se at 2.56 Å. At a charge of −1, it has 4 Se at 2.59 to 2.80 Å and 1 Cu at 2.64 Å, where Mg had 4 Se at 2.56 Å, and lies 0.4 Å off the site, and one Cu atom has moved 1.5 Å towards the defect's site.", "With self-interaction taken out, the study in r²SCAN traps an electron 0.78 eV from the conduction-band bottom, at a charge of 0. Methods can differ by half an eV or more on such a carrier, even on one structure.", "No starting structure put a second electron into the first one's distortion, so a state with two may lie lower than any here, which would deepen its level or add one.", "The level (0/−1) lies so near the conduction-band bottom that the charge −1 may not be stable."]}, "run_times": {"this_property": ["Our DFT code, r²SCAN DFPT permittivity and Born charges with their ground state (8 atoms, 75 k-points, further k-points of its own for the field's response): 65 s on 4 vCPUs (AMD EPYC).", "Our DFT code, RPA@r²SCAN dielectric matrix at one q-point with its ground state (8 atoms, 4 k-points, 797 empty bands, 150 eV screening cutoff): 19 s on 16 vCPUs (AMD EPYC).", "Our DFT code, DD-RSH-CAM single point (8 atoms, 75 k-points): 44 s on 16 vCPUs (AMD EPYC).", "Our DFT code, DD-RSH-CAM's screened stand-in single point with band energies (8 atoms, 75 k-points, bands at 2 k-points): 61 s on 16 vCPUs (AMD EPYC).", "Our DFT code, r²SCAN single point (8 atoms, 75 k-points): 10 s on 4 vCPUs (AMD EPYC).", "Our DFT code, HSE06 single point with band energies (8 atoms, 75 k-points, bands at 2 k-points): 40 s on 16 vCPUs (AMD EPYC).", "Our DFT code, r²SCAN single point with band energies (8 atoms, 5×5×5 k-mesh, bands at 4 k-points): 11 s on 4 vCPUs (AMD EPYC).", "Our DFT code, r²SCAN DFPT Γ-point phonons, permittivity and Born charges with their ground state (8 atoms, 75 k-points, further k-points of its own for the field's response): 34 s on 16 vCPUs (AMD EPYC).", "pydefect, finite-size charge corrections, 32 runs: 2 to 4 s each on 4 vCPUs, summing to 83 s.", "Its runs, timed or not, include those on the perfect crystal, and the semilocal search for the defect's structures."]}}